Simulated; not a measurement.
{"formula": "CsGaBr4", "space_group": "Pnma", "property": "band gap under pressure", "method": {"name": "r²SCAN+rVV10, from cells of slightly less and more volume with the shape and atoms relaxed, at 0 K", "program": "dft", "known_error": "In our tests of r²SCAN on nine mostly stiff crystals without moments, the gap's dE/d ln V was on average 1.0 eV from the measured one and its dE/dP 7 meV per GPa, though a soft crystal's error per GPa can be many times that."}, "notes": ["The remaining notes are on the crystal's structure and ground state.", "The gap of a halide in r²SCAN+rVV10 is typically 25 to 35% too narrow, by our tests."], "caution": "Some of these results are doubtful; see the notes after them.", "values": {"gap_slope_with_pressure_meV_per_GPa": -1.2, "gap_slope_with_log_volume_eV": 0.01, "least_direct_gap_slope_with_log_volume_eV": -0.12, "hydrostatic_bulk_modulus_GPa": 12.2}, "structure": {"cell": {"a": 12.1, "b": 7.414, "c": 9.825}, "sites": [["Cs", "4c", 0.1807, 0.25, 0.1742], ["Ga", "4c", 0.0731, 0.25, 0.6922], ["Br", "4c", 0.2302, 0.25, 0.5551], ["Br", "4c", 0.4088, 0.25, 0.9302], ["Br", "8d", 0.0824, -0.0018, 0.8352]], "relaxed_in": "r²SCAN+rVV10", "starting_structure": "a calculated one from the Materials Project"}, "ground_state": {"method": "r²SCAN+rVV10", "program": "dft", "energy_above_hull_meV_per_atom": 10, "band_gap_eV": 3.99, "magnetic_order": "none"}, "notes_on_the_results": {"notes": ["With 2% less and more volume (steps of 0.02 in ln V), and the shape and atoms relaxed, the pressure changes by +0.26 and −0.23 GPa, which is a bulk modulus of 12.2 GPa. Each 1% of volume changes a by 0.34%, b by 0.26% and c by 0.40%.", "The r²SCAN+rVV10 gap changes by −4 meV when squeezed and by −3 meV when stretched, so dE/d ln V is 0.01 eV and dE/dP is −1.2 meV per GPa. The two sides differ, so that slope is rough.", "The least direct gap changes by +1 meV when squeezed and by −3 meV when stretched, so its dE/d ln V is −0.12 eV and its dE/dP is 10.0 meV per GPa. The two sides differ, so that slope is rough.", "Its elastic constants didn't settle whether the structure is mechanically stable, and these results are for it with its symmetry kept.", "A slope of under 1 eV in the volume is within the method's error, so even its sign is unsure.", "The remaining notes are on the crystal's structure and ground state.", "The crystal lies 10 meV per atom above another structure of this formula, one built by analogy with a form of CsFeI₄, in space group P2_1/c."]}, "run_times": {"this_property": ["r²SCAN+rVV10 relaxation in a fixed cell, 8 runs (24 atoms, 54 k-points): from 14 s (1 step) to 45 s (6 steps) on 16 vCPUs (AMD EPYC), summing to 3.6 min.", "r²SCAN+rVV10 single point with band energies, 3 runs (24 atoms, 12 k-points): from 12 s (bands at 21 k-points) to 16 s (bands at 20 k-points) on 16 vCPUs (AMD EPYC), summing to 43 s.", "Together these used 70 vCPU-minutes."]}}